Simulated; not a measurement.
{"formula": "Ti5Re24", "space_group": "I-43m", "property": "relaxed structure and formation energy", "method": {"name": "r²SCAN", "program": "dft", "known_error": "On alloys and other crystals with few anions or none in our tests, it missed measured formation enthalpies by 0.05 eV per atom and volumes by 1.5% on average. Its competing phases and elements may have used any of our builds. Put on one zero, their energies agreed within 0.13 meV per atom in nine of ten, but about one magnetic run in fifty ended in another state."}, "notes": ["A learned potential took the relaxation's first steps, and DFT finished it. No distortion of lower symmetry was looked for, except any that an order of spins or orbitals brings, so the crystal may be unstable against one.", "The values with spin–orbit coupling rest on a further run, with no atom moved. All the others leave it out.", "The hull is built from a list of measured and predicted phases of these elements, in the same method. Most of those were relaxed by a learned potential and then loosely by DFT, which in a few left the potential's cell as it was.", "In our tests the cohesive energies of 22 transition metals missed by 0.4 eV per atom on average, and a compound carries its elements' errors in proportion.", "The states at the Fermi level are averaged over about 0.1 eV.", "A label such as Ti1 counts that element's sites, in the structure's order.", "The formation energy is relative to ω-Ti (lower in r²SCAN than its usual form) and hcp Re.", "Our list of phases has no other structure of this formula, so none was compared."], "values": {"formation_energy_eV_per_atom": -0.261, "energy_above_hull_meV_per_atom": 0, "cohesive_energy_eV_per_atom": 7.31, "band_gap_eV": 0.0, "states_at_fermi_level_per_eV_per_atom": 0.87, "unenhanced_sommerfeld_coefficient_mJ_per_K2_per_mol_of_atoms": 2.05, "density_g_per_cm3": 17.7, "volume_Å3_per_atom": 15.23, "magnetic_order": "none", "formation_energy_with_spin_orbit_eV_per_atom": -0.253, "band_gap_with_spin_orbit_eV": 0.0, "states_at_fermi_level_with_spin_orbit_per_eV_per_atom": 0.84, "dimensions_of_bonding": 3, "is_polar": false, "nearest_neighbours_Å": {"Re–Re": 2.48, "Ti–Re": 2.7}, "neighbours": {"Ti1": "12 Re at 3.00 Å and 4 Ti at 3.06 Å", "Ti2": "15 Re at 2.70 to 3.21 Å and 1 Ti at 3.06 Å", "Re1": "8 Re at 2.48 to 2.83 Å and 4 Ti (2 at 2.95, 1 at 3.00 and 1 at 3.07 Å) [distorted icosahedron]", "Re2": "11 Re at 2.55 to 2.89 Å and 2 Ti at 2.70 and 3.21 Å"}, "lowest_mixture_of_other_formulas": [{"formula": "Ti5Re11", "space_group": "Pm-3m", "share_of_atoms": 0.552, "formation_energy_eV_per_atom": -0.392, "structure_is_from": "OQMD"}, {"formula": "Re", "share_of_atoms": 0.448}], "energy_above_that_mixture_meV_per_atom": -45}, "measured": ["Measured at an unlisted temperature: a = 9.606 Å (Roczniki Chemii 29, 277, 1955; COD 1539260). The relaxed volume is 0.3% smaller. In the measured cell, the relaxed fractional coordinates put every atom within 0.07 Å of its measured place.", "The measured superconducting critical temperature is 5.8 K, on a polycrystal (quoted by Winiarski, arXiv:1407.8416, 2014).", "The measured Sommerfeld coefficient is 111.8 mJ/K² per mole of formula units, from the heat capacity, on a polycrystal (quoted by Winiarski, arXiv:1407.8416, 2014).", "Measured: Sommerfeld coefficient 3.86 mJ/(K² mol of atoms) (from the heat capacity, on a polycrystal).", "Measured: volume 15.28 Å³/atom (diffraction)."], "structure": {"cell": {"a": 9.596}, "sites": [["Ti", "2a", 0, 0, 0], ["Ti", "8c", 0.1839, 0.1839, 0.1839], ["Re", "24g", 0.0913, 0.0913, 0.7157], ["Re", "24g", 0.1408, 0.1408, 0.4589]], "relaxed_in": "r²SCAN", "before_relaxation": {"source": "a measured one from the Crystallography Open Database", "space_group": "I-43m", "cell": {"a": 9.606}, "sites": [["Ti", "2a", 0, 0, 0], ["Ti", "8c", 0.183, 0.183, 0.183], ["Re", "24g", 0.089, 0.089, 0.722], ["Re", "24g", 0.144, 0.144, 0.458]]}}, "notes_on_the_results": {"notes": ["The relaxed crystal is itself among the listed phases, one from the Materials Project, and the Materials Project or the COD lists a sample in its space group.", "No lower state came from starting with parallel or opposed spins."]}, "run_times": {"relaxation_and_ground_state": ["r²SCAN single point, 24 runs: from 19 s (29 atoms, 3×3×3 k-mesh, spin-polarised) to 7.4 min (58 atoms, 64 k-points, spin-polarised, light settings) on 4 vCPUs, summing to 45 min.", "r²SCAN relaxation (29 atoms, 5×5×5 k-mesh, 4 steps): 51 s on 4 vCPUs (Intel Xeon 6975P-C).", "r²SCAN single point with band energies (29 atoms, 5×5×5 k-mesh, bands at 29 k-points): 84 s on 4 vCPUs (Intel Xeon 6975P-C).", "r²SCAN single point with density of states (29 atoms, 4×4×4 k-mesh, 8×8×8 k-mesh for the density of states): 45 s on 4 vCPUs (AMD EPYC).", "r²SCAN+SOC single point with density of states (29 atoms, 4×4×4 k-mesh, 8×8×8 k-mesh for the density of states): 6 s on one H100 GPU.", "Together these used 3.2 vCPU-hours and 6 s of an H100."]}}